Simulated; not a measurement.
{"formula": "Ba2RhTeO6", "space_group": "R-3m", "property": "electric field gradients and quadrupole couplings", "method": {"name": "r²SCAN", "program": "dft", "known_error": "In our tests on 74 crystals, 83 quadrupole couplings of various elements lay typically 10% from the measured ones, and within 25% four times in five, though small ones can be far off."}, "notes": ["The gradients are for atoms at rest. Vzz is the tensor's principal value of largest size. A coupling is the size of eQVzz/h, for the isotope's tabulated quadrupole moment Q (Stone, IAEA, INDC(NDS)-0833, 2021). A site's number counts its element's sites in the structure's order.", "Spin–orbit coupling is left out, which can move the gradients at and beside Te. In our tests it moved some heavy elements' by next to nothing, and Bi's in Bi₂Se₃ by over half."], "caution": "The crystal's structure or ground state is in some doubt; see the notes after the results.", "values": {"sites": {"Ba1": {"Vzz_1e21_V_per_m2": 4.85, "asymmetry": 0.0, "isotope": "137Ba", "quadrupole_coupling_size_MHz": 27.7, "highest_NQR_line_MHz": 13.8}, "Ba2": {"Vzz_1e21_V_per_m2": 8.1, "asymmetry": 0.0, "isotope": "137Ba", "quadrupole_coupling_size_MHz": 46.2, "highest_NQR_line_MHz": 23.1}, "Rh": {"Vzz_1e21_V_per_m2": 2.78, "asymmetry": 0.0}, "Te1": {"Vzz_1e21_V_per_m2": 3.23, "asymmetry": 0.0}, "Te2": {"Vzz_1e21_V_per_m2": -0.36, "asymmetry": 0.0}, "O1": {"Vzz_1e21_V_per_m2": -8.91, "asymmetry": 0.76, "Vzz_axis": "at right angles to c", "isotope": "17O", "quadrupole_coupling_size_MHz": 5.52, "highest_NQR_line_MHz": 1.52}, "O2": {"Vzz_1e21_V_per_m2": 13.3, "asymmetry": 0.04, "Vzz_axis": "along its bonds to Rh and Te", "isotope": "17O", "quadrupole_coupling_size_MHz": 8.24, "highest_NQR_line_MHz": 2.47}}}, "structure": {"cell": {"a": 5.84, "c": 30.12}, "sites": [["Ba", "6c", 0, 0, 0.1207], ["Ba", "6c", 0, 0, 0.2915], ["Rh", "6c", 0, 0, 0.411], ["Te", "3a", 0, 0, 0], ["Te", "3b", 0, 0, 0.5], ["O", "18h", 0.152, 0.848, 0.4604], ["O", "18h", 0.1667, 0.8333, 0.0398]], "relaxed_in": "r²SCAN", "starting_structure": "a calculated one from the Alexandria database"}, "ground_state": {"method": "r²SCAN", "program": "dft", "energy_above_hull_meV_per_atom": 87, "magnetic_order": "none"}, "notes_on_the_results": {"notes": ["By Löwdin's projections, O1's p orbital along the axis of Vzz holds 1.81 electrons, and the two across it 1.59 each on average; O2's p orbital along the axis of Vzz holds 1.44 electrons, and the two across it 1.78 each on average. These counts move charge from anions to cations, so they compare only between sites with like neighbours, and to about 0.03 electron. In our tests such counts followed large changes of a gradient, but not always those of about 10%.", "The remaining notes are on the crystal's structure and ground state.", "In our tests on compounds of Rh, Ir, Pd, Pt or Au with oxygen or a halogen, so narrow a gap in r²SCAN was typically 45 to 65% narrower than HSE06's, which may itself be too wide."]}, "run_times": {"this_property": ["r²SCAN single point with electric field gradients (20 atoms, 196 k-points): 19 s on 4 vCPUs (AMD EPYC).", "r²SCAN single point (20 atoms, 196 k-points): 28 s on 4 vCPUs (AMD EPYC).", "Together these used 3.1 vCPU-minutes."]}}